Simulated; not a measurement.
{"formula": "C14H14Br2N4Pb", "space_group": "P2/c", "property": "one free layer's structure and bands, and the energy to peel it off the crystal", "method": {"name": "r²SCAN+rVV10, with HSE06 for the gap that is marked so", "program": "dft", "known_error": "In our tests its exfoliation energies lay within the wide scatter of measurements for three crystals and 35% under the one measurement for a fourth, the gaps of 11 monolayers were on average a fifth narrower than tunnelling spectra give on a substrate (which itself narrows them), and the ionisation energies of three dichalcogenides were within 0.15 eV of the usual values on a substrate, so that with the narrow gaps their affinities came out 0.4 to 0.6 eV too large, while wide-gap BN's ionisation energy was 1.5 eV too small. Those tests were all without HSE06."}, "notes": ["X lies along the layer's a, and Y along its b.", "The layer's other figures leave out spin–orbit coupling.", "The shortest contact between the crystal's layers is H–Br.", "The layer was relaxed with about 14 Å of vacuum between its images, keeping its symmetry, and wasn't tested for distortions or unstable vibrations. Its cell is converged to about 0.3% by its stress, with any steps made between relaxations in fixed cells.", "The space group and the ground state are the bulk crystal's, as are the sizes of the errors in the later notes, though their warnings about the method hold for the layer too.", "The remaining notes are on the crystal's structure and ground state.", "Without spin–orbit coupling, the gap in r²SCAN+rVV10 of a halide of Tl or Pb is typically about 10% too narrow."], "caution": "Some of these results are doubtful; see the notes after them.", "values": {"exfoliation_energy_meV_per_Å2": 12.8, "exfoliation_energy_meV_per_atom": 25, "layer_band_gap_eV": 1.36, "layer_gap_is_direct": null, "layer_least_direct_gap_eV": 1.39, "layer_least_direct_gap_at": "a point 0.3 of the way from Γ to X", "layer_band_gap_hse06_eV": 2.09, "layer_band_gap_with_spin_orbit_eV": 1.33, "layer_ionisation_energy_eV": 4.93, "layer_electron_affinity_eV": 3.57, "layer_magnetic_order": "none", "layer_thickness_between_outermost_nuclei_Å": 5.61, "layer_strain_when_freed_percent": {"least": -1.2, "greatest": -0.4}, "layer_spacing_in_the_crystal_Å": 6.74, "shortest_contact_between_layers_Å": 2.75}, "structure": {"free_layer": {"layer_group_in_its_standard_setting": "p211", "cell": {"a": 4.065, "b": 16.46, "gamma": 90.0}, "columns": ["element", "x", "y", "height_Å"], "atoms": [["Pb", 0.9526, 0.0, 0.0], ["C", 0.4109, 0.5537, -1.94], ["C", 0.2362, 0.7287, -1.683], ["C", 0.1648, 0.8106, -1.528], ["C", 0.2123, 0.5864, -0.8], ["C", 0.1499, 0.6742, -0.67], ["C", 0.9344, 0.2114, -0.536], ["C", 0.9947, 0.2939, -0.465], ["C", 0.9947, 0.7061, 0.465], ["C", 0.9344, 0.7886, 0.536], ["C", 0.1499, 0.3258, 0.67], ["C", 0.2123, 0.4136, 0.8], ["C", 0.1648, 0.1894, 1.528], ["C", 0.2362, 0.2713, 1.683], ["C", 0.4109, 0.4463, 1.94], ["N", 0.0172, 0.8402, -0.443], ["N", 0.0754, 0.4597, -0.08], ["N", 0.0754, 0.5403, 0.08], ["N", 0.0172, 0.1598, 0.443], ["H", 0.251, 0.5433, -2.805], ["H", 0.357, 0.7085, -2.588], ["H", 0.2311, 0.8546, -2.291], ["H", 0.6028, 0.596, -2.243], ["H", 0.524, 0.4962, -1.669], ["H", 0.8162, 0.1845, -1.404], ["H", 0.9247, 0.3336, -1.278], ["H", 0.9247, 0.6664, 1.278], ["H", 0.8162, 0.8155, 1.404], ["H", 0.524, 0.5038, 1.669], ["H", 0.6028, 0.404, 2.243], ["H", 0.2311, 0.1454, 2.291], ["H", 0.357, 0.2915, 2.588], ["H", 0.251, 0.4567, 2.805], ["Br", 0.4472, 0.0285, -2.15], ["Br", 0.4472, 0.9715, 2.15]], "relaxed_in": "r²SCAN+rVV10"}, "bulk_crystal": {"cell": {"a": 15.198, "b": 4.114, "c": 16.477, "beta": 117.26}, "sites": [["Pb", "2e", 0, 0.1483, 0.25], ["C", "4g", 0.1302, 0.0537, 0.9847], ["C", "4g", 0.2045, 0.0971, 0.0731], ["C", "4g", 0.2341, 0.2295, 0.4441], ["C", "4g", 0.2982, 0.0321, 0.5978], ["C", "4g", 0.3124, 0.1982, 0.5304], ["C", "4g", 0.3584, 0.1725, 0.2616], ["C", "4g", 0.3786, -0.0055, 0.6914], ["N", "4g", 0.144, 0.1066, 0.421], ["N", "4g", 0.4634, 0.1143, 0.707], ["H", "4g", 0.0567, 0.1532, 0.9636], ["H", "4g", 0.1879, 0.2305, 0.1211], ["H", "4g", 0.2423, 0.3597, 0.3905], ["H", "4g", 0.294, 0.0633, 0.2641], ["H", "4g", 0.3839, 0.3024, 0.5465], ["H", "4g", 0.3403, 0.4286, 0.2444], ["H", "4g", 0.4227, -0.1572, 0.8283], ["Br", "4g", 0.1166, 0.3496, 0.7069]], "relaxed_in": "r²SCAN+rVV10", "starting_structure": "a measured one from the Crystallography Open Database"}}, "ground_state": {"method": "r²SCAN+rVV10", "program": "dft", "energy_above_hull_meV_per_atom": 220, "magnetic_order": "none"}, "notes_on_the_results": {"notes": ["The layer changes its shape when it's freed, with atoms moving by up to 0.9 Å.", "The layer's gap comes out indirect, with its valence top at a point 0.4 of the way from Γ to X and its conduction bottom at Γ, but by under 0.1 eV, too little for the method to settle.", "In HSE06, by the DFT code, at the same positions and without spin–orbit coupling, the layer's gap is 2.09 eV, direct or nearly so. The crystal's gap in HSE06 is 2.93 eV.", "In the DFT code's r²SCAN+rVV10, the layer's gap is 1.33 eV with spin–orbit coupling and 1.36 eV without."]}, "run_times": {"this_property": ["r²SCAN+rVV10 single point, 12 runs: from 15 s (35 atoms, 12 k-points, cell with vacuum) to 27 s (70 atoms, 24 k-points) on 16 vCPUs (AMD EPYC), summing to 4.4 min.", "r²SCAN+rVV10 single point (35 atoms, 6 k-points, cell with vacuum): 25 s on 4 vCPUs (AMD EPYC).", "r²SCAN+rVV10 relaxation in a fixed cell, 7 runs: from 34 s (35 atoms, 12 k-points, cell with vacuum, 8 steps) to 1.9 min (70 atoms, 24 k-points, 16 steps) on 16 vCPUs (AMD EPYC), summing to 8.3 min.", "r²SCAN+rVV10 single point with band energies, 4 runs (35 atoms, cell with vacuum): from 19 s (8 k-points, bands at 20 k-points) to 40 s (12 k-points, bands at 49 k-points) on 16 vCPUs (AMD EPYC), summing to 1.9 min.", "HSE06 single point with band energies, 2 runs (4 k-points, bands at 3 k-points): 21 s (35 atoms, cell with vacuum) and 22 s (70 atoms) on 32 vCPUs (AMD EPYC).", "r²SCAN+rVV10+SOC single point with band energies (35 atoms, 6 k-points, bands at 14 k-points, cell with vacuum): 68 s on 16 vCPUs (AMD EPYC).", "Together these used 4.6 vCPU-hours."]}}